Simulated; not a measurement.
{"material": "amorphous SiO₂/largely crystalline HfO₂ with an oxide layer of 75% Ga and 25% Sm", "family": "dipole layers between amorphous silica and largely crystalline hafnia", "design": {"dopant": "Ga", "codopant": "Sm", "share": 25}, "added_cations_1e14_per_cm2": {"Ga": 5.44, "Sm": 1.81}, "method": "Learned potentials made this structure. NEP89 quenched the two films, and PET-MAD relaxed them, and then, with every mass set to 25 u, melted the middle of the stack at 5000 K, held it at 3200 K for 4.5 ps, cooled it to 1400 K in 9 ps and then to 100 K, and relaxed it. r²SCAN in our DFT code at 500 eV (PAW, Γ point, dipole correction) then relaxed it for up to 12 steps, towards 0.12 eV/Å. Atoms tagged 0 stayed where the potentials put them, and those tagged 2 moved as one body. The undoped stacks' and crystalline oxides' values were calculated beforehand in our DFT code, with the same PAW files. A threshold shift is the vacuum step of a blank, which is the same stack with a layer of HfO₂, less this stack's. The learned potential is poor for open 4f shells, so it melted Y in place of Sm, and only the DFT relaxation tells the two apart. There Sm is trivalent, with its 4f electrons held in the core, so their levels are left out of the gap.", "check_against_measurements": "This method missed its check: for six elements, differences between mean shifts were 0.32 V off, where 0.25 was allowed and predicting no change gives 0.44. That supports a large change's direction, and not its size. The other quantities are unchecked. No measured shift was compared for Ga. No measured shift was compared for Sm.", "limits": "There is no silicon channel, gate metal or fixed charge, and the layer was put at the interface by hand. The potentials have no explicit long-range electrostatics. PET-MAD's energies favour large dipoles more than r²SCAN's do, so it probably exaggerates differences between layers. The slab's free faces can set its gap. The melt's height is fixed by an assumed volume for each oxide, which the added thickness mostly repeats.", "note": "This is one small glass. Its step scatters from glass to glass by 0.6 to 1.2 V, depending on the layer, so only the mean of many is a prediction. A state's shares are as our DFT code divides it among the atoms, and another division would give other shares.", "caution": "Some of these results are doubtful; see the notes after them.", "zero_of_the_shifts": "The blank only adds HfO₂ to HfO₂, which should shift nothing, yet its vacuum step lies 0.26 ± 0.05 V from that of the stack with no layer, for an unknown cause. So the zero of these shifts is unsure by about that much, and those from the blank were mostly more negative than the measured ones. This layer's mean shift is negative from the blank and positive from the stack with no layer, so the calculation doesn't show which way it moves a threshold.", "threshold_shift_of_all_cells_V": {"mean": -0.118, "standard_error": 0.086, "cells": 127, "mean_from_the_stack_with_no_layer": 0.145}, "r2SCAN": {"vacuum_step_hafnia_less_silica_eV": -1.78, "slab_gap_eV": 4.103, "highest_filled_state_shares": {"O": 0.96, "Si": 0.01, "Hf": 0.02, "Sm": 0.01, "Ga": 0.02}, "lowest_empty_state_shares": {"O": 0.39, "Si": 0.0, "Hf": 0.61, "Sm": 0.0, "Ga": 0.0}, "threshold_shift_V": 0.365, "largest_force_left_eV_per_angstrom": 0.096, "dopants": {"Ga": {"effective_coordination_number": 4.12, "oxygen_bond_angstrom": 1.871, "share_of_its_oxygens_on_Si": 0.47, "share_of_its_oxygens_on_Hf": 0.47}, "Sm": {"effective_coordination_number": 4.96, "oxygen_bond_angstrom": 2.321, "share_of_its_oxygens_on_Si": 0.3, "share_of_its_oxygens_on_Hf": 0.8}}, "Si_O_Si_bridges": 41, "oxygens_on_one_Si": 14, "O_O_bonds": 0}, "structure_from_the_learned_potentials": {"cell_angstrom": [10.5, 10.5, 29.0], "elements": "O O O O O Si Si O Si Si Si O Si Si O O O Si O Si Si O O Si Si Si O O O O O Si O O O O O O O O Si O O O Si O O O O O O O O Si O O O Si Si O Si Si Si O Si O Si O O O O O Hf O O O Hf O Hf O O O O O O O Hf O O O Hf Hf O O O O Hf O O O O O O Hf Hf O Hf O Hf O O Hf O O Hf Hf O O Hf O Hf O Hf O Hf O Hf O O Hf O Hf O O Hf O O O O O O O Hf Hf O O Sm Ga Ga O Ga O O Sm O O O Ga O O Ga Ga O O", "tags": "10101100000011110010110100110001001100111010000101011100101101001011011021122222121211221221222121211111111222211122211221121112221212122121121111111111111111111111", "positions_angstrom": [[9.885, 7.54, 10.959], [6.463, 9.793, 5.375], [8.306, 5.893, 12.363], [7.145, 3.904, 5.755], [4.553, 2.664, 13.731], [9.317, 0.824, 9.128], [5.062, 9.721, 6.213], [4.737, 3.018, 6.299], [2.286, 0.317, 6.292], [1.471, 7.931, 7.561], [6.609, 5.971, 8.648], [3.157, 4.156, 8.028], [2.198, 5.556, 11.897], [9.715, 5.992, 11.435], [1.172, 8.084, 9.123], [2.996, 4.317, 12.555], [5.326, 6.929, 8.273], [5.747, 4.28, 6.49], [2.357, 5.5, 10.266], [3.699, 2.698, 7.488], [0.314, 8.736, 10.313], [7.111, 2.547, 14.711], [3.79, 0.089, 5.656], [7.859, 3.473, 15.855], [8.681, 3.822, 6.323], [6.807, 9.943, 8.642], [9.878, 9.999, 9.899], [3.284, 0.667, 10.742], [4.597, 8.189, 6.103], [6.177, 4.528, 8.041], [0.676, 4.201, 8.667], [4.502, 3.702, 12.552], [8.748, 3.639, 7.943], [8.982, 10.395, 5.435], [2.361, 2.875, 10.09], [6.769, 5.682, 10.247], [1.889, 9.407, 7.004], [8.011, 6.479, 7.927], [9.736, 2.224, 9.866], [7.691, 0.778, 9.048], [2.144, 4.248, 9.275], [4.516, 2.015, 8.707], [6.48, 0.055, 15.485], [9.978, 0.842, 7.652], [9.97, 1.032, 6.036], [5.452, 10.163, 7.752], [8.366, 7.775, 5.612], [7.612, 5.081, 15.509], [2.732, 6.909, 7.309], [2.864, 6.862, 12.489], [0.962, 0.732, 5.428], [4.698, 2.436, 16.353], [1.456, 9.249, 11.309], [2.69, 10.136, 11.833], [9.45, 2.54, 5.676], [2.49, 1.681, 7.166], [6.073, 8.066, 13.031], [7.912, 9.303, 5.954], [3.778, 2.084, 10.176], [6.45, 9.265, 10.077], [9.066, 6.73, 6.667], [7.064, 4.91, 11.669], [4.341, 6.862, 6.964], [4.889, 5.607, 6.059], [3.32, 1.56, 16.473], [9.337, 5.275, 5.985], [9.737, 3.721, 9.216], [1.821, 2.089, 16.407], [0.046, 7.358, 6.997], [7.612, 3.393, 11.737], [9.387, 4.908, 10.272], [7.828, 9.237, 7.587], [9.636, 9.446, 22.086], [4.227, 6.054, 20.072], [8.768, 8.932, 15.072], [0.248, 0.696, 21.806], [6.967, 7.696, 23.176], [5.816, 2.446, 23.616], [4.376, 2.444, 22.096], [3.008, 9.438, 23.558], [9.824, 7.59, 18.052], [0.564, 5.946, 23.622], [9.384, 2.328, 19.546], [5.816, 5.949, 23.616], [3.75, 0.807, 17.914], [9.173, 0.341, 17.48], [6.968, 4.197, 23.182], [3.006, 5.941, 23.57], [1.219, 9.477, 16.236], [0.249, 4.194, 21.809], [9.633, 2.446, 22.088], [8.468, 0.326, 15.336], [2.97, 0.694, 21.611], [5.496, 4.194, 21.8], [3.007, 2.436, 23.575], [4.082, 9.265, 12.018], [9.634, 5.946, 22.084], [6.5, 0.771, 18.088], [0.564, 2.443, 23.625], [9.219, 2.61, 16.102], [6.432, 7.43, 16.355], [1.301, 6.109, 16.47], [3.879, 7.818, 17.632], [0.209, 2.499, 17.71], [3.033, 6.846, 16.104], [6.895, 2.639, 19.748], [8.307, 7.604, 19.445], [5.497, 7.692, 21.79], [4.379, 5.942, 22.095], [2.974, 7.682, 21.61], [8.255, 2.45, 23.554], [3.122, 7.659, 19.518], [6.234, 0.694, 12.697], [9.372, 9.516, 19.89], [1.716, 7.691, 23.195], [1.714, 4.191, 23.201], [8.224, 4.196, 21.597], [7.006, 8.99, 18.948], [6.048, 5.525, 16.98], [8.224, 0.7, 21.596], [6.964, 0.697, 23.179], [7.159, 5.933, 18.738], [2.694, 0.438, 19.573], [8.255, 9.447, 23.546], [3.095, 4.385, 19.5], [1.599, 3.431, 18.741], [5.416, 2.435, 18.386], [2.971, 4.184, 21.618], [0.565, 9.444, 23.623], [4.381, 9.442, 22.088], [4.653, 4.373, 18.199], [1.716, 0.692, 23.197], [9.371, 5.859, 20.056], [0.252, 7.697, 21.801], [8.253, 4.207, 19.365], [5.816, 9.446, 23.609], [8.256, 5.95, 23.548], [1.828, 6.09, 19.14], [8.226, 7.694, 21.594], [3.98, 2.4, 19.937], [4.121, 9.471, 19.963], [5.494, 0.696, 21.794], [8.06, 0.654, 19.338], [0.188, 9.488, 17.926], [8.931, 0.944, 13.541], [3.739, 0.391, 15.404], [5.646, 9.358, 17.296], [5.968, 9.616, 11.809], [2.306, 9.849, 14.827], [4.758, 2.935, 11.128], [7.626, 1.937, 12.806], [0.575, 5.546, 12.212], [4.448, 5.598, 15.761], [7.591, 7.288, 14.514], [3.341, 8.255, 14.701], [2.157, 0.172, 13.242], [9.75, 4.419, 17.945], [5.439, 1.435, 14.707], [5.66, 4.926, 12.543], [7.039, 3.574, 17.323], [4.246, 7.781, 13.123], [0.319, 5.943, 18.012], [0.958, 0.822, 18.666], [1.682, 9.081, 19.274]]}, "structure_after_r2SCAN": {"cell_angstrom": [10.5, 10.5, 29.0], "elements": "O O O O O Si Si O Si Si Si O Si Si O O O Si O Si Si O O Si Si Si O O O O O Si O O O O O O O O Si O O O Si O O O O O O O O Si O O O Si Si O Si Si Si O Si O Si O O O O O Hf O O O Hf O Hf O O O O O O O Hf O O O Hf Hf O O O O Hf O O O O O O Hf Hf O Hf O Hf O O Hf O O Hf Hf O O Hf O Hf O Hf O Hf O Hf O O Hf O Hf O O Hf O O O O O O O Hf Hf O O Sm Ga Ga O Ga O O Sm O O O Ga O O Ga Ga O O", "tags": "10101100000011110010110100110001001100111010000101011100101101001011011021122222121211221221222121211111111222211122211221121112221212122121121111111111111111111111", "positions_angstrom": [[9.952, 7.596, 11.008], [6.463, 9.793, 5.375], [8.391, 5.916, 12.322], [7.145, 3.904, 5.755], [4.727, 2.696, 13.674], [9.321, 0.837, 9.128], [5.062, 9.721, 6.213], [4.737, 3.018, 6.299], [2.286, 0.317, 6.292], [1.471, 7.931, 7.561], [6.609, 5.971, 8.648], [3.157, 4.156, 8.028], [2.282, 5.579, 11.879], [9.8, 6.024, 11.408], [1.174, 8.097, 9.123], [3.074, 4.351, 12.571], [5.326, 6.929, 8.273], [5.747, 4.28, 6.49], [2.393, 5.503, 10.247], [3.699, 2.698, 7.488], [0.366, 8.786, 10.323], [7.428, 2.66, 14.534], [3.79, 0.089, 5.656], [8.234, 3.565, 15.658], [8.681, 3.822, 6.323], [6.807, 9.943, 8.642], [9.904, 10.031, 9.914], [3.367, 0.699, 10.722], [4.597, 8.189, 6.103], [6.177, 4.528, 8.041], [0.676, 4.201, 8.667], [4.591, 3.754, 12.525], [8.748, 3.639, 7.943], [8.982, 10.395, 5.435], [2.37, 2.885, 10.102], [6.801, 5.746, 10.239], [1.889, 9.407, 7.004], [8.011, 6.479, 7.927], [9.729, 2.242, 9.874], [7.695, 0.783, 9.048], [2.145, 4.247, 9.272], [4.516, 2.015, 8.707], [6.888, 0.138, 15.304], [9.978, 0.842, 7.652], [9.97, 1.032, 6.036], [5.452, 10.163, 7.752], [8.366, 7.775, 5.612], [8.008, 5.174, 15.34], [2.732, 6.909, 7.309], [2.989, 6.892, 12.417], [0.962, 0.732, 5.428], [5.086, 2.492, 16.196], [1.538, 9.304, 11.28], [2.796, 10.157, 11.802], [9.45, 2.54, 5.676], [2.49, 1.681, 7.166], [6.267, 8.142, 12.921], [7.912, 9.303, 5.954], [3.807, 2.13, 10.175], [6.488, 9.248, 10.059], [9.066, 6.73, 6.667], [7.131, 4.966, 11.635], [4.341, 6.862, 6.964], [4.889, 5.607, 6.059], [3.718, 1.604, 16.28], [9.337, 5.275, 5.985], [9.737, 3.734, 9.211], [2.202, 2.082, 16.187], [0.046, 7.358, 6.997], [7.672, 3.455, 11.61], [9.443, 4.968, 10.236], [7.828, 9.237, 7.587], [10.074, 9.542, 21.891], [4.633, 6.152, 19.878], [9.235, 9.111, 14.957], [0.687, 0.792, 21.611], [7.406, 7.792, 22.982], [6.254, 2.542, 23.421], [4.815, 2.54, 21.902], [3.446, 9.534, 23.364], [10.229, 7.673, 17.875], [1.002, 6.042, 23.427], [9.821, 2.437, 19.385], [6.255, 6.045, 23.421], [4.145, 0.864, 17.728], [9.613, 0.488, 17.324], [7.406, 4.293, 22.987], [3.445, 6.037, 23.375], [1.651, 9.493, 16.188], [0.688, 4.29, 21.614], [10.071, 2.542, 21.894], [8.857, 0.486, 15.169], [3.409, 0.79, 21.416], [5.934, 4.29, 21.605], [3.446, 2.532, 23.38], [4.2, 9.295, 11.951], [10.073, 6.042, 21.89], [6.941, 0.893, 17.896], [1.002, 2.539, 23.431], [9.591, 2.686, 15.875], [6.841, 7.511, 16.26], [1.661, 6.098, 16.286], [4.208, 7.826, 17.451], [0.624, 2.573, 17.508], [3.392, 6.845, 15.932], [7.312, 2.735, 19.576], [8.709, 7.681, 19.253], [5.936, 7.788, 21.596], [4.817, 6.038, 21.901], [3.412, 7.778, 21.415], [8.693, 2.546, 23.359], [3.496, 7.741, 19.338], [6.432, 0.783, 12.607], [9.813, 9.607, 19.713], [2.154, 7.787, 23.0], [2.153, 4.287, 23.007], [8.662, 4.292, 21.402], [7.458, 9.133, 18.816], [6.452, 5.598, 16.805], [8.662, 0.796, 21.402], [7.403, 0.793, 22.984], [7.58, 6.011, 18.572], [3.114, 0.524, 19.395], [8.693, 9.543, 23.352], [3.509, 4.479, 19.305], [2.05, 3.551, 18.44], [5.836, 2.524, 18.205], [3.41, 4.28, 21.423], [1.003, 9.54, 23.428], [4.819, 9.538, 21.893], [5.078, 4.466, 18.028], [2.155, 0.788, 23.002], [9.818, 5.948, 19.857], [0.69, 7.793, 21.606], [8.672, 4.29, 19.19], [6.254, 9.542, 23.414], [8.694, 6.046, 23.354], [2.212, 6.172, 18.977], [8.664, 7.79, 21.399], [4.388, 2.49, 19.745], [4.555, 9.548, 19.745], [5.932, 0.792, 21.6], [8.483, 0.748, 19.154], [0.578, 9.588, 17.824], [9.21, 1.031, 13.318], [4.154, 0.402, 15.245], [5.966, 9.465, 17.156], [6.079, 9.691, 11.772], [2.668, 9.875, 14.755], [4.795, 3.014, 11.082], [7.873, 2.005, 12.645], [0.655, 5.582, 12.199], [4.865, 5.664, 15.57], [7.974, 7.452, 14.357], [3.669, 8.278, 14.576], [2.312, 0.206, 13.22], [10.138, 4.484, 17.747], [5.785, 1.479, 14.509], [5.735, 4.988, 12.511], [7.438, 3.645, 17.135], [4.454, 7.751, 12.962], [0.701, 6.008, 17.846], [1.381, 0.936, 18.515], [2.083, 9.19, 19.153]]}, "notes_on_the_results": {"known_limit": "Where our DFT code holds a lanthanide's 4f shell in the core, it uses pslibrary's PAW files with an added f projector. That projector was set by agreement with VASP, so a repeat in VASP isn't wholly independent. "}, "run_times": ["melt and quench of 2 cells with the learned potential PET-MAD, 64 runs (164 atoms): 2,119 to 5,181 s each on 4 vCPUs (AMD EPYC, Intel Xeon).", "r²SCAN relaxation in our DFT code, 128 runs (164 atoms): 123 to 855 s each on 16 vCPUs (AMD EPYC, Intel Xeon).", "HSE06 single point in our DFT code, 4 runs (164 atoms): 440 to 937 s each on 16 vCPUs (AMD EPYC, Intel Xeon)."]}